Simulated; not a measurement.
{"formula": "BaFeSi4O10", "space_group": "P2_12_12", "property": "refractive index and optical absorption", "method": {"name": "r²SCAN+U by independent particles, moved to HSE06's gap, without excitons, local fields, phonons or spin–orbit coupling", "program": "dft", "known_error": "We have no test on magnets, and in our tests on 54 other crystals with direct gaps over 1.2 eV, it missed the refractive index measured below the gap by 3% on average."}, "notes": ["In a magnet one shift for all transitions is crude, and those within an ion's own shell, which colour many such crystals, are missing.", "The onsets share the error of HSE06's gap. In our tests on 44 magnetic insulators of 3d metals, HSE06 missed the measured gap, mostly an edge of absorption, by 0.7 eV on average, and was usually too wide.", "The remaining notes are on the crystal's structure and ground state.", "In our tests on oxides, the gap in r²SCAN with a U missed measured ones by 0.5 eV on average, and was about as often too wide as too narrow.", "r²SCAN+U can choose the wrong magnetic order, or give one to a crystal that really has none."], "caution": "The crystal's structure or ground state is in some doubt; see the notes after the results.", "structure": {"cell": {"a": 7.416, "b": 7.564, "c": 8.084}, "sites": [["Ba", "2a", 0, 0, 0.0236], ["Fe", "2b", 0, 0.5, 0.81], ["Si", "4c", 0.1846, 0.2798, 0.3279], ["Si", "4c", 0.2426, 0.6844, 0.2948], ["O", "4c", 0.0274, 0.7194, 0.2731], ["O", "4c", 0.1499, 0.2762, 0.8528], ["O", "4c", 0.1923, 0.2552, 0.5263], ["O", "4c", 0.2259, 0.6266, 0.7769], ["O", "4c", 0.2251, 0.9705, 0.7194]], "relaxed_in": "r²SCAN+U (U = 2.5 eV on Fe)", "starting_structure": "a calculated one from the Materials Project"}, "values": {"refractive_index_at_long_wavelengths": 1.62, "electronic_permittivity": 2.63, "refractive_index_at_589_nm": 1.64, "refractive_index_at_589_nm_by_polarisation": {"along a": 1.64, "along b": 1.63, "along c": 1.65}, "birefringence_at_long_wavelengths": 0.013, "birefringence_at_589_nm": 0.015, "abbe_number": 56, "onset_of_direct_absorption_at_1_per_μm_eV": 4.94, "onset_above_band_gap_eV": 0.83, "onset_of_direct_absorption_at_10_per_μm_eV": 6.74, "direct_absorption_at_589_nm_per_μm": 0, "efficiency_of_an_ideal_solar_cell_0.5_μm_thick_by_direct_absorption_percent": 0.0}, "measured": ["Measured on BaFeSi4O10 (gillespite, P4/ncc): refractive index 1.62 (at 589 nm, in the basal plane, synthetic).", "Measured on BaFeSi4O10 (gillespite, P4/ncc): refractive index 1.621 (at 589 nm, in the basal plane).", "Measured on BaFeSi4O10 (gillespite, P4/ncc): refractive index 1.619 (at 589 nm, along c).", "Measured on BaFe(Si2O5)2 (P4/ncc): refractive index 1.619 (at 589 nm, least principal value).", "Measured on BaFe(Si2O5)2 (P4/ncc): refractive index 1.621 (at 589 nm, middle principal value).", "Measured on BaFeSi4O10 (gillespite, P4/ncc): size of the birefringence 0.002 (single crystal, at 589 nm)."], "ground_state": {"method": "r²SCAN+U", "program": "dft", "energy_above_hull_meV_per_atom": 0, "magnetic_order": "ferromagnetic", "kind_of_order_is_decided_in_this_method": false}, "notes_on_the_results": {"notes": ["Every transition is moved up by 0.61 eV, which makes the least direct gap 4.32 eV, as in HSE06. The band gap in HSE06 is 4.11 eV, and without a phonon or the flip of a spin nothing is absorbed between the two.", "The transition across r²SCAN+U's least direct gap, at Γ, is forbidden or nearly so: its Kane energy 2|p|²/m is under 0.01 eV. The first transition at that point whose mean Kane energy is 1 eV or more lies 2.42 eV higher.", "Direct absorption that is under 1 per μm, but can still matter in a thick piece, begins at the least direct gap of 4.32 eV.", "Some polarisation reaches 1 per μm at 4.79 eV, and at 6.06 eV all of them do, a spread of 1.27 eV. By axis, it is first reached at 6.01 eV along a, 6.06 eV along b and 4.79 eV along c. In between, the strongest absorption falls back to 1.7 per μm, at 5.36 eV.", "Up to 11 eV, the mean ε₂, smoothed, has a peak of 0.90 at 7.4 eV.", "The remaining notes are on the crystal's structure and ground state.", "The magnetic order is undecided, since the lowest states are too close to rank with confidence.", "The gap depends on the order: in r²SCAN+U and on the same k-points, another state, with opposed spins and no net moment, has a gap that is 0.10 eV wider."]}, "run_times": {"this_property": ["HSE06 single point with band energies (32 atoms, 3×3×3 k-mesh, bands at 8 k-points, spin-polarised): 4.5 min on 16 vCPUs (AMD EPYC).", "r²SCAN+U single point with independent-particle optics, 2 runs (32 atoms, 96 k-points, spin-polarised): 1.9 min (1 k-point for the optics, 76 empty bands) and 29 min (117 empty bands) on 16 vCPUs (AMD EPYC).", "Together these used 9.3 vCPU-hours."]}}